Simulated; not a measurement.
{"formula": "CaGeO3", "space_group": "P-1", "property": "surface energy and band edges", "of": {"face": "(0 0 1)", "termination": "O, with Ca at 0.54 Å and GeO at 1.39 Å beneath it as cut"}, "method": {"name": "r²SCAN on a slab, with HSE06 for the band edges that are marked so", "program": "dft", "known_error": "In our tests on ten faces, ionisation energies were on average 0.4 eV off in HSE06 and 0.8 in r²SCAN, and up to 1.1 and 1.7 too low (MgO), and seven faces' affinities 0.3 and 0.4 eV off on average, and up to 0.9 and 1.2; the surface energy is untested."}, "notes": ["The band edges are the crystal's own, and leave out the face's states in the gap.", "The cut isn't flat, but goes round some atoms.", "The cut breaks 18.2 Ca–O (2.49 to 2.54 Å) bonds per nm², for the two new faces together.", "The slab is bare and stoichiometric. A learned potential (PET-OMat) chose its cut and starting positions, from which r²SCAN relaxed it, with its middle held. A reconstruction may have been missed.", "The remaining notes are on the crystal's structure and ground state.", "A real form can lie above another if it is made at high pressure or temperature. DFT can also misrank two forms, as r²SCAN puts rutile above anatase, and hcp Co above bcc.", "The gap in r²SCAN is typically 20 to 30% too narrow, by our tests."], "values": {"surface_energy_J_per_m2": 0.71, "ionisation_energy_eV": 6.58, "electron_affinity_eV": 2.3, "ionisation_energy_hse06_eV": 7.38, "electron_affinity_hse06_eV": 1.96, "gap_at_face_eV": 3.94, "filled_surface_states_above_valence_top_eV": 0.34, "tensile_surface_stress_averaged_over_directions_N_per_m": 0.1, "outer_atoms_move_out_from_slab_middle_A": {"O": -0.18}}, "structure": {"cell": {"a": 7.301, "b": 7.543, "c": 8.135, "alpha": 103.48, "beta": 94.7, "gamma": 90.12}, "sites": [["Ca", "2i", 0.0305, 0.2536, 0.0123], ["Ca", "2i", 0.2586, 0.9269, 0.7078], ["Ca", "2i", 0.2614, 0.4261, 0.7085], ["Ge", "2i", 0.222, 0.5558, 0.3223], ["Ge", "2i", 0.225, 0.1063, 0.3184], ["Ge", "2i", 0.4464, 0.7739, 0.0947], ["O", "2i", 0.0259, 0.5736, 0.192], ["O", "2i", 0.0278, 0.0238, 0.1884], ["O", "2i", 0.2252, 0.6373, 0.538], ["O", "2i", 0.2306, 0.1268, 0.5321], ["O", "2i", 0.2589, 0.3197, 0.2707], ["O", "2i", 0.289, 0.7257, 0.9195], ["O", "2i", 0.3167, 0.2291, 0.9039], ["O", "2i", 0.4185, 0.6295, 0.2387], ["O", "2i", 0.421, 0.9971, 0.2261]], "relaxed_in": "r²SCAN", "starting_structure": "a measured one from the Crystallography Open Database", "slab": {"atoms": 90, "thickness_A": 23.6, "surface_cell": {"a": 7.3, "b": 7.54, "gamma": 90.1}}}, "ground_state": {"method": "r²SCAN", "program": "dft", "energy_above_hull_meV_per_atom": 12, "magnetic_order": "none"}, "notes_on_the_results": {"notes": ["The remaining notes are on the crystal's structure and ground state.", "The crystal lies 12 meV per atom above another structure of this formula, one from the Materials Project in space group I4_1/a."]}, "run_times": {"this_property": ["The learned potential PET-OMat, first guess at the structure, which DFT may not use (30 atoms): 15 s on 4 vCPUs (Intel Xeon).", "The learned potential PET-OMat, screening and relaxations of candidate slabs, 4 runs: from 4.2 min (at most 128 atoms, 1 face) to 17 min (at most 128 atoms, 13 faces) on 16 vCPUs, summing to 34 min.", "r²SCAN relaxation in a fixed cell, 8 runs (cell with vacuum): from 3.0 min (60 atoms, 9 k-points, 7 steps) to 12 min (90 atoms, 9 k-points, 8 steps) on 16 vCPUs, summing to 49 min.", "r²SCAN single point, 15 runs: from 9 s (30 atoms, 36 k-points) to 2.3 min (90 atoms, 9 k-points, cell with vacuum) on 16 vCPUs, summing to 11 min.", "r²SCAN single point with band energies, 5 runs: from 10 s (30 atoms, 3×3×3 k-mesh, bands at 1 k-point) to 3.7 min (90 atoms, 9 k-points, bands at 17 k-points, cell with vacuum) on 16 vCPUs (AMD EPYC), summing to 13 min.", "r²SCAN single point with band energies (30 atoms, 18 k-points, bands at 1 k-point): 56 s on 4 vCPUs (Intel Xeon).", "HSE06 single point with band energies (30 atoms, 18 k-points, bands at 1 k-point): 2.8 min on 16 vCPUs (AMD EPYC).", "HSE06 single point, 4 runs (60 atoms, 4 k-points, cell with vacuum): 43 min to 2.4 h each on 16 vCPUs, summing to 4.8 h.", "Together these used 106 vCPU-hours.", "These runs were for 4 cuts of its faces together."]}}